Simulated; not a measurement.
{"material": "amorphous Zr₆₁Ta₃₃Nb₆ oxide", "family": "optical oxide films and glasses", "design": {"base": "Zr", "second": "Nb", "second_percent": 6, "third": "Ta", "third_percent": 33, "fourth": null, "fourth_percent": 0}, "nominal_atomic_percent": {"Nb": 1.88, "O": 68.7, "Ta": 10.33, "Zr": 19.09}, "method": "One cell of this glass, which learned potentials quenched from the melt and DFT then relaxed. One cell's values scatter about the glass's. Springs kept the hot anions from pairing. So fast a quench leaves more disorder than a real glass has, and the composition may really crystallise or unmix. VASP then calculated the cells in r²SCAN+rVV10 at one k-point, without spin. A cell counts as relaxed if no force is over 0.15 eV/Å. A learned potential proposes how the ions follow a strain or a field, and directions in which it slides are pinned. That can leave one cell's modulus a fifth too high. The moduli are Voigt's averages, an upper bound. Neighbours are counted within 1.32 times the cation's usual distance to its three nearest anions, and their means are over the cations. The mean bond length averages each kind of bond's median. The formation energy is from the elements' crystals and molecules, whose runs had their own cutoff and k-meshes, with no correction. The electrons' responses are plain r²SCAN's. The spectrum is of independent electrons on a finer mesh, with the empty bands raised by HSE06's shift. Tauc's line is fitted where α is 30,000 to 200,000 per cm, and no gap is given where it ends well below the cells' lowest transitions. The index is at 633 nm, from ε∞ in a finite field, with that spectrum's dispersion.", "check_against_measurements": {"summary": "Against measurements on dense films and bulk glasses of oxides and oxynitrides, this method's mean error, and its root-mean-square error in a change, were: density 1% low and 5% (45 cases); Young's modulus 18% low and 21% (29 cases); index 1% high and 3% (34 cases); dielectric constant κ 3% low and 37% (76 cases); Tauc gap 13% low and 23% (31 cases, and 1 with no value). Over amorphous materials of all sorts, they were 1% high and 2% for 50 bond lengths, and 1% high and 13% for 53 coordination numbers. No formation energy or thermal conductivity was compared.", "properties": {"density": {"bar": "met", "least_change_taken_as_resolved": "12%"}, "Young's modulus": {"bar": "missed, with an error in a change of 21% (23% among films), against a bar of 11% and 64% for predicting no change", "least_change_taken_as_resolved": "26%"}, "refractive index": {"bar": "missed, with an error in a change of 4.1% among films, against a bar of 3.5% and 19% for predicting no change", "least_change_taken_as_resolved": "7%"}, "dielectric constant κ": {"bar": "missed, with an error in a change of 37% (45% among films), against a bar of 15% and 90% for predicting no change", "least_change_taken_as_resolved": "57%"}, "Tauc gap": {"bar": "missed, with an error in a change of 23%, against a bar of 9% and 39% for predicting no change", "least_change_taken_as_resolved": "26%"}, "mean bond length": {"bar": "missed, with an error in a change of 2.7% among films, against a bar of 2% and 22% for predicting no change", "least_change_taken_as_resolved": "4%"}, "mean coordination number": {"bar": "missed, with an error in a change of 13% (15% among films), against a bar of 10% and 69% for predicting no change", "least_change_taken_as_resolved": "17%"}}}, "known_limit": "In the comparison with measurements, five of nine films with much La or Zr had a calculated κ of 1.6 to 1.8 times the measured one, though two of LaLuO₃ had a third too little. So a rise in κ that comes from adding either may not be real.", "atoms_in_the_cell": {"Nb": 2, "O": 68, "Ta": 10, "Zr": 19}, "density_g_per_cm3": 6.192, "youngs_modulus_gpa": 117.951, "mean_coordination": 6.323, "mean_bond_length_angstrom": 2.087, "formation_energy_ev_per_atom": -3.373, "bulk_modulus_gpa": 104.586, "shear_modulus_gpa": 44.949, "failures": [], "structure_from_the_learned_potential": {"cubic_cell_side_angstrom": 10.911, "positions_angstrom": {"Nb": [[3.345, 2.682, 9.563], [7.96, 6.411, 10.432]], "O": [[1.231, 5.825, 4.287], [6.896, 8.256, 10.392], [10.81, 3.101, 3.059], [10.649, 2.693, 7.331], [9.71, 6.907, 10.209], [8.591, 8.559, 8.147], [7.108, 5.528, 4.091], [2.567, 9.826, 1.565], [5.218, 5.595, 5.86], [10.488, 9.205, 6.105], [6.843, 4.236, 7.234], [6.87, 2.288, 3.909], [6.555, 10.519, 9.212], [4.061, 10.297, 7.204], [6.966, 1.523, 0.226], [6.63, 8.035, 3.279], [9.159, 10.407, 10.069], [2.294, 3.891, 2.968], [4.19, 6.143, 3.509], [0.379, 9.194, 0.225], [7.665, 10.0, 1.965], [3.333, 8.995, 9.78], [1.832, 1.247, 2.006], [10.595, 7.061, 2.414], [5.406, 10.299, 1.023], [2.452, 1.742, 7.904], [5.455, 1.913, 6.127], [8.999, 2.603, 9.689], [1.98, 0.56, 10.435], [4.239, 0.831, 9.48], [1.781, 3.23, 5.352], [0.076, 4.57, 0.356], [0.913, 5.206, 7.203], [10.681, 7.284, 7.815], [1.066, 8.682, 4.202], [9.366, 4.905, 2.48], [8.655, 0.183, 4.685], [7.896, 4.661, 0.037], [5.875, 10.832, 4.025], [2.138, 6.782, 1.351], [10.43, 1.577, 0.548], [4.934, 3.412, 8.959], [3.003, 1.091, 4.449], [2.844, 6.865, 5.881], [1.572, 6.992, 9.717], [8.599, 3.342, 5.574], [4.79, 1.508, 2.335], [9.0, 8.715, 3.963], [0.496, 10.348, 8.553], [7.029, 6.468, 8.664], [4.745, 7.729, 1.047], [8.57, 2.037, 2.194], [9.305, 5.097, 8.303], [4.861, 7.568, 7.775], [4.605, 3.505, 4.364], [1.995, 8.862, 7.105], [3.399, 4.394, 6.988], [6.567, 10.109, 6.73], [4.821, 8.537, 5.0], [7.772, 7.041, 1.377], [3.485, 2.587, 0.423], [10.848, 10.213, 2.481], [0.116, 1.038, 4.515], [7.51, 1.563, 7.965], [9.716, 6.524, 5.338], [7.184, 7.676, 6.011], [4.173, 5.992, 9.746], [1.8, 3.878, 9.21]], "Ta": [[1.479, 3.36, 7.227], [0.601, 0.164, 0.846], [6.406, 8.658, 1.301], [4.789, 1.553, 4.299], [10.39, 9.987, 4.459], [3.286, 7.323, 10.685], [1.56, 2.233, 3.599], [7.999, 0.884, 9.751], [5.604, 6.813, 4.41], [3.741, 8.429, 6.564]], "Zr": [[1.217, 8.427, 2.153], [5.546, 0.752, 7.745], [6.532, 3.859, 5.237], [7.196, 9.539, 4.865], [8.776, 6.758, 7.098], [0.609, 5.173, 2.389], [0.748, 7.32, 5.883], [9.177, 2.115, 4.102], [5.041, 5.216, 7.967], [6.813, 0.877, 2.144], [10.384, 8.897, 9.269], [2.443, 10.507, 8.595], [9.383, 3.392, 0.809], [3.706, 0.467, 0.835], [8.72, 3.265, 7.713], [6.632, 8.672, 8.291], [3.071, 4.951, 4.874], [8.75, 6.694, 3.249], [0.372, 5.574, 9.214]]}}, "structure_relaxed_by_dft": {"cubic_cell_side_angstrom": 10.89, "positions_angstrom": {"Nb": [[3.362, 2.712, 9.553], [7.945, 6.389, 10.417]], "O": [[1.228, 5.803, 4.281], [6.894, 8.235, 10.371], [10.795, 3.079, 3.021], [10.632, 2.683, 7.3], [9.697, 6.894, 10.212], [8.562, 8.51, 8.135], [7.076, 5.515, 4.066], [2.577, 9.768, 1.533], [5.193, 5.581, 5.837], [10.443, 9.179, 6.11], [6.862, 4.275, 7.213], [6.861, 2.286, 3.89], [6.543, 10.505, 9.204], [4.052, 10.301, 7.178], [6.96, 1.533, 0.222], [6.623, 8.035, 3.27], [9.146, 10.355, 10.062], [2.301, 3.872, 2.945], [4.167, 6.142, 3.487], [0.378, 9.146, 0.237], [7.681, 9.984, 1.939], [3.338, 9.014, 9.758], [1.829, 1.206, 1.998], [10.579, 7.034, 2.414], [5.402, 10.286, 1.035], [2.457, 1.748, 7.902], [5.47, 1.923, 6.113], [8.996, 2.591, 9.668], [1.978, 0.561, 10.416], [4.24, 0.862, 9.472], [1.772, 3.224, 5.328], [0.074, 4.563, 0.345], [0.906, 5.2, 7.185], [10.642, 7.249, 7.798], [1.065, 8.662, 4.221], [9.345, 4.886, 2.477], [8.636, 0.195, 4.677], [7.876, 4.642, 0.032], [5.88, 10.809, 4.007], [2.13, 6.752, 1.349], [10.396, 1.557, 0.545], [4.96, 3.45, 8.963], [3.002, 1.076, 4.44], [2.835, 6.851, 5.874], [1.556, 7.007, 9.69], [8.574, 3.348, 5.564], [4.778, 1.515, 2.333], [8.985, 8.707, 3.956], [0.48, 10.339, 8.558], [6.987, 6.455, 8.644], [4.733, 7.719, 1.052], [8.552, 2.035, 2.19], [9.284, 5.091, 8.321], [4.839, 7.57, 7.742], [4.596, 3.496, 4.346], [1.969, 8.858, 7.099], [3.395, 4.366, 6.981], [6.564, 10.096, 6.724], [4.797, 8.532, 4.974], [7.753, 7.015, 1.378], [3.467, 2.592, 0.429], [10.849, 10.184, 2.491], [0.124, 1.041, 4.509], [7.501, 1.565, 7.957], [9.688, 6.497, 5.324], [7.152, 7.644, 5.982], [4.159, 6.01, 9.732], [1.796, 3.878, 9.198]], "Ta": [[1.486, 3.362, 7.208], [0.594, 0.138, 0.831], [6.408, 8.642, 1.301], [4.786, 1.547, 4.284], [10.379, 9.973, 4.468], [3.271, 7.342, 10.676], [1.565, 2.218, 3.589], [8.001, 0.87, 9.741], [5.586, 6.811, 4.394], [3.712, 8.437, 6.539]], "Zr": [[1.216, 8.399, 2.171], [5.543, 0.762, 7.738], [6.513, 3.853, 5.229], [7.19, 9.528, 4.863], [8.73, 6.716, 7.078], [0.616, 5.146, 2.378], [0.741, 7.279, 5.892], [9.162, 2.124, 4.096], [5.055, 5.24, 7.957], [6.807, 0.873, 2.137], [10.37, 8.852, 9.246], [2.428, 10.519, 8.566], [9.361, 3.369, 0.808], [3.696, 0.464, 0.833], [8.713, 3.259, 7.702], [6.605, 8.651, 8.286], [3.075, 4.944, 4.858], [8.741, 6.678, 3.256], [0.37, 5.555, 9.225]]}}, "run_times": ["melt and quench on the learned potential PET-MAD-S 1.6 (with VASP's single points, to correct its pressure), 6 runs (99 atoms): 7,090 to 7,697 s each on 4 vCPUs (AMD EPYC).", "r²SCAN+rVV10 relaxation in VASP, 6 runs (99 atoms): 377 to 1,025 s each on 16 vCPUs (AMD EPYC, Intel Xeon).", "r²SCAN response to a field in VASP, 4 runs (99 atoms): 1,644 to 1,922 s each on 16 vCPUs (AMD EPYC).", "r²SCAN+rVV10 force constants in VASP, 4 runs (99 atoms): 458 to 792 s each on 16 vCPUs (AMD EPYC, Intel Xeon).", "r²SCAN+rVV10 elastic constants in VASP, 6 runs (99 atoms): 741 to 1,479 s each on 16 vCPUs (AMD EPYC, Intel Xeon).", "HSE06 levels in VASP, 4 runs (99 atoms): 213 to 729 s each on 16 vCPUs (AMD EPYC).", "r²SCAN optical spectrum in VASP, 4 runs (99 atoms): 616 to 1,154 s each on 16 vCPUs (AMD EPYC, Intel Xeon)."]}